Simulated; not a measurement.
{"formula": "Ge3(PO4)F3", "space_group": "P1", "property": "Seebeck coefficient against doping and temperature", "of": {"carriers": "electrons"}, "method": {"name": "Boltzmann equation at a constant relaxation time, on r²SCAN's bands with spin–orbit coupling", "program": "The DFT code and BoltzTraP2 26.3.1", "known_error": "In our only tests with gaps over 1 eV in r²SCAN, on three oxides and TiCoSb, whose gaps reach 2.2 eV, it fell short of all 14 measured coefficients, typically by a third."}, "notes": ["BoltzTraP2 interpolated the bands from 386 k-points that symmetry leaves distinct, and misses further points near the edges by about 1 meV.", "Each mass is that of one parabolic band with as many electrons and the same conductivity or Seebeck coefficient.", "The values without an axis are for grains of all orientations side by side. In so low a symmetry the axes are the conductivity's principal ones, which are found anew at each doping and temperature.", "While one sign of carrier conducts, the coefficient depends on how the relaxation time changes with energy, and not on its length. The second set of values has scattering in proportion to the density of states, which in doped crystals missed measurements by more, nearly always falling short, and sometimes had the wrong sign.", "The highest power factor is sought among the dopings of 10¹⁷ to 10²¹ per cm³ that give the coefficient the carriers' own sign, and leave the Fermi level within 0.5 eV of the gap.", "Doping only moves the Fermi level in the static crystal's bands, which is crude at 10²¹ per cm³. Phonon drag and polarons are left out, and whether the crystal can be so doped or so heated isn't calculated.", "The remaining notes are on the crystal's structure and ground state.", "The gap in r²SCAN is typically 20 to 30% too narrow, by our tests."], "structure": {"cell": {"a": 4.627, "b": 6.723, "c": 6.974, "alpha": 113.32, "beta": 104.54, "gamma": 102.8}, "sites": [["Ge", "1a", 0, 0, 0], ["Ge", "1a", 0.0282, 0.4004, 0.6579], ["Ge", "1a", 0.7546, 0.6844, 0.3038], ["P", "1a", 0.4542, -0.0046, 0.6108], ["O", "1a", 0.0994, 0.963, 0.5735], ["O", "1a", 0.452, 0.7864, 0.4091], ["O", "1a", 0.6095, 0.9958, 0.8335], ["O", "1a", 0.6145, 0.2248, 0.6187], ["F", "1a", 0.2047, 0.4423, 0.9386], ["F", "1a", 0.7595, 0.8798, 0.1527], ["F", "1a", 0.8923, 0.6815, 0.7875]], "relaxed_in": "r²SCAN", "starting_structure": "a calculated one from the Alexandria database"}, "values": {"net_doping_per_cm3": [1e+18, 1e+19, 1e+20, 1e+21], "seebeck_coefficient_microvolt_per_K": {"300 K": [-602, -405, -220, -95], "600 K": [-715, -517, -322, -144], "900 K": [-762, -564, -366, -174]}, "seebeck_coefficient_with_scattering_by_density_of_states_microvolt_per_K": {"300 K": [-529, -332, -144, -30], "600 K": [-629, -431, -237, -74], "900 K": [-692, -494, -297, -116]}, "seebeck_coefficient_by_axis_microvolt_per_K": {"best conducting": {"300 K": [-600, -403, -218, -90], "600 K": [-710, -512, -317, -140], "900 K": [-758, -559, -362, -170]}, "second": {"300 K": [-597, -400, -217, -98], "600 K": [-720, -522, -327, -149], "900 K": [-767, -569, -372, -179]}, "third": {"300 K": [-636, -439, -249, -107], "600 K": [-732, -534, -337, -150], "900 K": [-770, -571, -373, -177]}}, "conductivity_over_relaxation_time_1e18_per_ohm_m_s": {"300 K": [0.018, 0.18, 1.8, 15], "600 K": [0.015, 0.15, 1.4, 12], "900 K": [0.011, 0.11, 1.1, 9.9]}, "conductivity_over_relaxation_time_by_axis_1e18_per_ohm_m_s": {"best conducting": {"300 K": [0.033, 0.33, 3.2, 26], "600 K": [0.026, 0.26, 2.5, 21], "900 K": [0.019, 0.19, 1.9, 17]}, "second": {"300 K": [0.017, 0.17, 1.6, 14], "600 K": [0.014, 0.14, 1.3, 12], "900 K": [0.011, 0.11, 1.1, 9.5]}, "third": {"300 K": [0.0049, 0.05, 0.51, 5.3], "600 K": [0.0049, 0.049, 0.49, 4.4], "900 K": [0.004, 0.04, 0.4, 3.6]}}, "fermi_level_above_the_conduction_band_bottom_eV": {"300 K": [-0.12, -0.05, 0.01, 0.12], "600 K": [-0.3, -0.18, -0.06, 0.09], "900 K": [-0.51, -0.33, -0.15, 0.05]}, "conductivity_mass_in_electron_masses": {"300 K": [1.5, 1.5, 1.6, 1.9], "600 K": [1.9, 1.9, 1.9, 2.3], "900 K": [2.5, 2.5, 2.5, 2.8]}, "seebeck_mass_in_electron_masses": {"300 K": [2.3, 2.3, 2.5, 3.4], "600 K": [2.8, 2.8, 2.8, 2.9], "900 K": [2.7, 2.7, 2.7, 2.5]}, "highest_power_factor_over_relaxation_time_1e10_W_per_m_K2_s": {"300 K": 14, "600 K": 26, "900 K": 30}, "doping_at_that_power_factor_per_cm3": {"300 K": 8e+20, "600 K": 7e+20, "900 K": 9e+20}, "seebeck_coefficient_at_that_power_factor_microvolt_per_K": {"300 K": -106, "600 K": -167, "900 K": -187}, "gap_of_these_bands_eV": 4.58}, "ground_state": {"method": "r²SCAN", "program": "dft", "energy_above_hull_meV_per_atom": 16, "magnetic_order": "none"}, "notes_on_the_results": {"notes": ["The bands have a gap of 4.57 eV, against a gap of 4.58 eV without spin–orbit coupling.", "Within 0.3 eV of their bottom, the conduction bands have minima at the zone-boundary point k = (0, 0.5, 0) (one valley) and at the zone-boundary point k = (0, 0.5, −0.5) (one valley, 0.09 eV higher). Here k is in the reciprocal axes of the conventional cell. Valleys with a barrier of under 15 meV between them count as one."]}, "run_times": {"this_property": ["r²SCAN+SOC single point with band energies, 2 runs (11 atoms, 60 k-points): 2.3 min (bands at 122 k-points) and 5.8 min (bands at 304 k-points) on 16 vCPUs (Intel Xeon).", "BoltzTraP2, band interpolation and Boltzmann transport (11 atoms, 12 bands, 386 irreducible k-points): 6 s on 4 vCPUs (AMD EPYC).", "BoltzTraP2, band interpolation and search for valleys (11 atoms, 12 bands, 386 irreducible k-points): 2 s on 4 vCPUs (AMD EPYC).", "Together these used 2.2 vCPU-hours."]}}